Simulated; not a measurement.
{"material": "amorphous SiO₂/largely crystalline HfO₂ with an oxide layer of 50% Dy and 50% Ti", "family": "dipole layers between amorphous silica and largely crystalline hafnia", "design": {"dopant": "Dy", "codopant": "Ti", "share": 50}, "added_cations_1e14_per_cm2": {"Dy": 3.63, "Ti": 3.63}, "method": "Learned potentials made this structure. NEP89 quenched the two films, and PET-MAD relaxed them, and then, with every mass set to 25 u, melted the middle of the stack at 5000 K, held it at 3200 K for 4.5 ps, cooled it to 1400 K in 9 ps and then to 100 K, and relaxed it. r²SCAN in our DFT code at 500 eV (PAW, Γ point, dipole correction) then relaxed it for up to 12 steps, towards 0.12 eV/Å. Atoms tagged 0 stayed where the potentials put them, and those tagged 2 moved as one body. The undoped stacks' and crystalline oxides' values were calculated beforehand in our DFT code, with the same PAW files. A threshold shift is the vacuum step of a blank, which is the same stack with a layer of HfO₂, less this stack's. The learned potential is poor for open 4f shells, so it melted Y in place of Dy, and only the DFT relaxation tells the two apart. There Dy is trivalent, with its 4f electrons held in the core, so their levels are left out of the gap.", "check_against_measurements": "This method missed its check: for six elements, differences between mean shifts were 0.32 V off, where 0.25 was allowed and predicting no change gives 0.44. That supports a large change's direction, and not its size. The other quantities are unchecked. Measured with Dy alone, in other stacks: about −0.25 V from a 1 nm cap, of which an unknown share reached the interface (Van Elshocht et al., Journal of Vacuum Science and Technology B 27, 209, 2009). Measured with Ti alone, in other stacks: about +0.25 V for 1 nm of its oxide (Maeng et al., Applied Physics Letters 96, 082905, 2010).", "limits": "There is no silicon channel, gate metal or fixed charge, and the layer was put at the interface by hand. The potentials have no explicit long-range electrostatics. PET-MAD's energies favour large dipoles more than r²SCAN's do, so it probably exaggerates differences between layers. The slab's free faces can set its gap. The melt's height is fixed by an assumed volume for each oxide, which the added thickness mostly repeats.", "note": "This is one small glass. Its step scatters from glass to glass by 0.6 to 1.2 V, depending on the layer, so only the mean of many is a prediction. A state's shares are as our DFT code divides it among the atoms, and another division would give other shares.", "caution": "Some of these results are doubtful; see the notes after them.", "zero_of_the_shifts": "The blank only adds HfO₂ to HfO₂, which should shift nothing, yet its vacuum step lies 0.26 ± 0.05 V from that of the stack with no layer, for an unknown cause. So the zero of these shifts is unsure by about that much, and those from the blank were mostly more negative than the measured ones. This layer's mean shift is negative from the blank and positive from the stack with no layer, so the calculation doesn't show which way it moves a threshold.", "threshold_shift_of_all_cells_V": {"mean": -0.219, "standard_error": 0.068, "cells": 127, "mean_from_the_stack_with_no_layer": 0.053}, "r2SCAN": {"vacuum_step_hafnia_less_silica_eV": -1.856, "slab_gap_eV": 2.66, "highest_filled_state_shares": {"O": 0.93, "Si": 0.0, "Hf": 0.06, "Ti": 0.01, "Dy": 0.01}, "lowest_empty_state_shares": {"O": 0.2, "Si": 0.01, "Hf": 0.01, "Ti": 0.78, "Dy": 0.01}, "threshold_shift_V": -0.001, "largest_force_left_eV_per_angstrom": 0.075, "dopants": {"Dy": {"effective_coordination_number": 5.68, "oxygen_bond_angstrom": 2.278, "share_of_its_oxygens_on_Si": 0.21, "share_of_its_oxygens_on_Hf": 0.58}, "Ti": {"effective_coordination_number": 4.16, "oxygen_bond_angstrom": 1.858, "share_of_its_oxygens_on_Si": 0.44, "share_of_its_oxygens_on_Hf": 0.31}}, "Si_O_Si_bridges": 43, "oxygens_on_one_Si": 10, "O_O_bonds": 0}, "structure_from_the_learned_potentials": {"cell_angstrom": [10.5, 10.5, 29.0], "elements": "O O Si O Si O O O O O Si Si O O O O O O O Si O O Si O O O O O Si O O O O Si O Si O Si O O Si O O O Si O O O Si O Si Si Si Si Si O O O O O O O O O Si Si Si Si O Si O Si Hf O O O Hf Hf O O O O O O Hf Hf O O O O O O O O O O O O O O O Hf Hf O O Hf Hf O O Hf Hf O O O Hf O O Hf Hf Hf O Hf O O O O O Hf O O Hf Hf O Hf O O O O Hf Hf O O Hf Hf O O O O O Ti O O Ti Dy O O O Ti Dy O O Ti O Dy Dy O", "tags": "0001001101111000001110110011010100000101011001001011111111001111100000001122122121212221211112212222221121111222212211221121211222112111121211121111111111111111111111", "positions_angstrom": [[3.497, 2.172, 6.265], [4.709, 10.22, 8.592], [0.591, 2.062, 8.626], [7.566, 2.642, 9.465], [2.102, 1.363, 6.275], [1.678, 7.81, 5.167], [0.851, 2.053, 10.23], [1.016, 6.842, 12.895], [9.574, 1.588, 8.283], [8.736, 0.349, 10.346], [6.779, 4.02, 9.776], [10.401, 5.966, 12.028], [5.412, 3.638, 10.54], [1.025, 2.388, 5.609], [9.637, 4.157, 6.358], [4.038, 8.484, 5.819], [7.383, 0.137, 8.234], [5.687, 0.768, 6.425], [4.682, 8.092, 10.7], [4.17, 4.363, 11.261], [0.187, 2.013, 14.409], [10.448, 8.305, 8.9], [4.64, 0.996, 9.599], [7.51, 5.045, 10.836], [1.365, 6.654, 7.547], [8.922, 6.267, 7.978], [8.144, 7.491, 10.181], [2.293, 7.748, 9.82], [2.509, 8.99, 5.925], [8.933, 6.55, 12.508], [2.26, 10.498, 5.399], [3.209, 1.032, 10.305], [4.19, 7.248, 8.195], [8.236, 1.189, 9.102], [9.948, 6.637, 5.632], [6.011, 10.142, 7.566], [7.526, 5.428, 5.938], [3.792, 7.152, 9.753], [5.747, 3.474, 6.339], [5.098, 9.536, 12.766], [4.978, 2.168, 6.879], [6.389, 7.062, 12.295], [10.368, 6.151, 10.394], [4.911, 2.234, 8.522], [9.001, 5.64, 6.486], [4.591, 4.683, 12.771], [5.216, 6.1, 6.299], [1.629, 1.094, 7.823], [1.717, 1.439, 14.219], [0.963, 3.523, 7.986], [5.016, 8.011, 12.276], [9.47, 7.05, 9.314], [5.987, 0.34, 12.347], [2.199, 1.971, 11.144], [7.692, 6.551, 11.445], [3.827, 5.667, 10.353], [2.848, 3.443, 11.262], [1.957, 1.324, 12.596], [6.573, 4.87, 8.392], [2.074, 9.091, 7.477], [7.496, 10.274, 12.516], [5.729, 0.788, 10.789], [0.024, 4.43, 12.5], [5.742, 1.56, 13.354], [8.864, 0.422, 11.933], [6.244, 4.941, 6.785], [4.938, 7.596, 6.827], [1.471, 7.997, 8.473], [6.199, 8.6, 7.099], [1.042, 6.544, 5.948], [1.518, 5.007, 5.664], [0.704, 3.779, 6.384], [8.375, 6.62, 18.546], [6.305, 0.02, 18.118], [6.344, 6.663, 22.018], [9.844, 4.14, 21.828], [7.779, 1.504, 18.326], [8.094, 5.548, 22.31], [8.089, 9.427, 23.764], [1.053, 10.081, 20.074], [6.344, 4.138, 21.826], [8.078, 5.379, 20.194], [2.843, 6.662, 22.02], [1.739, 7.808, 15.421], [4.593, 5.548, 22.31], [1.092, 0.3, 22.296], [8.097, 6.988, 23.83], [6.023, 2.348, 19.166], [9.842, 1.419, 22.01], [4.302, 8.758, 16.213], [8.051, 8.103, 20.009], [8.032, 0.171, 20.163], [3.567, 2.96, 18.317], [4.591, 9.428, 23.768], [4.593, 6.987, 23.833], [1.219, 2.918, 19.556], [6.34, 9.391, 21.815], [4.591, 4.174, 23.779], [9.843, 6.665, 22.008], [4.591, 1.732, 23.825], [9.844, 9.394, 21.812], [6.344, 8.137, 23.401], [6.437, 2.094, 15.136], [4.491, 0.095, 20.097], [2.843, 9.388, 21.814], [6.453, 4.191, 19.705], [10.118, 3.95, 19.791], [9.061, 10.377, 17.849], [8.763, 6.353, 16.532], [1.092, 5.548, 22.309], [9.844, 8.136, 23.395], [1.094, 4.174, 23.781], [1.092, 1.731, 23.827], [9.346, 8.774, 15.316], [2.843, 8.137, 23.401], [2.842, 1.415, 22.009], [1.451, 5.214, 15.316], [4.561, 1.259, 18.232], [9.843, 2.881, 23.408], [6.343, 2.88, 23.406], [7.316, 0.38, 15.593], [9.661, 9.417, 19.649], [8.092, 4.174, 23.783], [8.434, 2.878, 19.569], [2.841, 4.138, 21.825], [6.874, 8.008, 17.778], [4.63, 8.086, 19.443], [4.591, 0.299, 22.294], [1.088, 6.987, 23.83], [6.342, 1.415, 22.012], [7.97, 9.307, 16.487], [2.729, 4.289, 19.619], [8.092, 1.732, 23.829], [2.892, 9.325, 19.592], [10.048, 7.839, 18.467], [6.575, 5.319, 17.948], [1.129, 5.447, 20.23], [1.092, 9.426, 23.767], [7.546, 4.906, 16.035], [8.093, 0.302, 22.295], [2.942, 0.045, 17.903], [6.587, 6.45, 15.06], [6.354, 9.172, 19.653], [2.843, 2.881, 23.404], [1.824, 10.419, 14.906], [4.911, 1.764, 16.345], [2.827, 5.422, 17.9], [2.349, 8.139, 17.947], [4.034, 7.197, 13.284], [2.276, 6.41, 14.38], [5.635, 4.1, 15.256], [4.66, 5.053, 20.127], [2.71, 9.311, 16.422], [0.319, 8.911, 13.913], [2.696, 2.483, 14.87], [10.133, 10.125, 12.413], [9.888, 5.089, 18.23], [5.221, 5.741, 14.18], [3.522, 3.772, 16.234], [7.604, 2.868, 16.84], [8.227, 3.727, 14.476], [9.628, 3.136, 13.471], [8.845, 2.009, 12.339], [4.689, 6.961, 17.543], [0.871, 6.439, 17.278], [3.888, 5.938, 15.453]]}, "structure_after_r2SCAN": {"cell_angstrom": [10.5, 10.5, 29.0], "elements": "O O Si O Si O O O O O Si Si O O O O O O O Si O O Si O O O O O Si O O O O Si O Si O Si O O Si O O O Si O O O Si O Si Si Si Si Si O O O O O O O O O Si Si Si Si O Si O Si Hf O O O Hf Hf O O O O O O Hf Hf O O O O O O O O O O O O O O O Hf Hf O O Hf Hf O O Hf Hf O O O Hf O O Hf Hf Hf O Hf O O O O O Hf O O Hf Hf O Hf O O O O Hf Hf O O Hf Hf O O O O O Ti O O Ti Dy O O O Ti Dy O O Ti O Dy Dy O", "tags": "0001001101111000001110110011010100000101011001001011111111001111100000001122122121212221211112212222221121111222212211221121211222112111121211121111111111111111111111", "positions_angstrom": [[3.497, 2.172, 6.265], [4.709, 10.22, 8.592], [0.591, 2.062, 8.626], [7.572, 2.644, 9.483], [2.102, 1.363, 6.275], [1.678, 7.81, 5.167], [0.868, 2.053, 10.223], [1.045, 6.887, 12.846], [9.574, 1.588, 8.283], [8.753, 0.318, 10.312], [6.78, 4.024, 9.778], [10.426, 5.999, 12.008], [5.417, 3.669, 10.569], [1.025, 2.388, 5.609], [9.637, 4.157, 6.358], [4.038, 8.484, 5.819], [7.383, 0.137, 8.234], [5.687, 0.768, 6.425], [4.714, 8.19, 10.637], [4.165, 4.414, 11.257], [0.214, 2.074, 14.426], [10.448, 8.305, 8.9], [4.658, 0.997, 9.595], [7.526, 5.051, 10.828], [1.365, 6.654, 7.547], [8.922, 6.267, 7.978], [8.149, 7.508, 10.163], [2.297, 7.775, 9.826], [2.509, 8.99, 5.925], [8.943, 6.545, 12.488], [2.26, 10.498, 5.399], [3.254, 1.054, 10.35], [4.19, 7.248, 8.195], [8.236, 1.189, 9.102], [9.948, 6.637, 5.632], [6.011, 10.142, 7.566], [7.526, 5.428, 5.938], [3.805, 7.206, 9.748], [5.747, 3.474, 6.339], [5.168, 9.608, 12.739], [4.978, 2.168, 6.879], [6.388, 7.085, 12.242], [10.372, 6.158, 10.375], [4.911, 2.234, 8.522], [9.001, 5.64, 6.486], [4.502, 4.76, 12.786], [5.216, 6.1, 6.299], [1.629, 1.094, 7.823], [1.756, 1.534, 14.22], [0.963, 3.523, 7.986], [5.055, 8.103, 12.203], [9.473, 7.056, 9.3], [6.067, 0.399, 12.302], [2.22, 2.019, 11.124], [7.711, 6.56, 11.415], [3.875, 5.736, 10.367], [2.841, 3.505, 11.193], [1.967, 1.434, 12.597], [6.573, 4.87, 8.392], [2.074, 9.091, 7.477], [7.564, 10.314, 12.5], [5.797, 0.793, 10.737], [0.096, 4.462, 12.468], [5.823, 1.665, 13.247], [8.936, 0.426, 11.888], [6.244, 4.941, 6.785], [4.938, 7.596, 6.827], [1.471, 7.997, 8.473], [6.199, 8.6, 7.099], [1.042, 6.544, 5.948], [1.518, 5.007, 5.664], [0.704, 3.779, 6.384], [8.602, 6.833, 18.365], [6.529, 0.221, 17.925], [6.567, 6.889, 21.844], [10.067, 4.366, 21.654], [7.987, 1.728, 18.176], [8.317, 5.774, 22.136], [8.312, 9.653, 23.59], [1.277, 10.292, 19.9], [6.567, 4.365, 21.652], [8.288, 5.608, 20.02], [3.066, 6.888, 21.846], [1.896, 7.9, 15.331], [4.816, 5.775, 22.136], [1.315, 0.526, 22.122], [8.32, 7.214, 23.656], [6.23, 2.55, 19.001], [10.066, 1.646, 21.836], [4.491, 8.904, 16.049], [8.279, 8.329, 19.834], [8.247, 0.395, 19.993], [3.757, 3.129, 18.185], [4.814, 9.654, 23.594], [4.816, 7.213, 23.659], [1.422, 3.124, 19.408], [6.564, 9.617, 21.641], [4.815, 4.4, 23.605], [10.067, 6.891, 21.834], [4.814, 1.958, 23.651], [10.067, 9.62, 21.639], [6.567, 8.364, 23.227], [6.618, 2.303, 14.948], [4.716, 0.31, 19.928], [3.066, 9.615, 21.64], [6.676, 4.394, 19.536], [10.331, 4.163, 19.631], [9.255, 10.586, 17.681], [8.944, 6.491, 16.36], [1.315, 5.774, 22.135], [10.067, 8.362, 23.221], [1.317, 4.4, 23.607], [1.316, 1.958, 23.653], [9.45, 8.923, 15.187], [3.066, 8.363, 23.227], [3.065, 1.641, 21.835], [1.665, 5.279, 15.262], [4.775, 1.454, 18.048], [10.066, 3.107, 23.234], [6.566, 3.107, 23.233], [7.541, 0.634, 15.403], [9.882, 9.636, 19.46], [8.315, 4.4, 23.609], [8.638, 3.105, 19.415], [3.064, 4.364, 21.651], [7.068, 8.211, 17.628], [4.856, 8.3, 19.298], [4.814, 0.525, 22.12], [1.311, 7.213, 23.656], [6.566, 1.641, 21.838], [8.105, 9.554, 16.336], [2.955, 4.477, 19.473], [8.316, 1.958, 23.655], [3.123, 9.531, 19.437], [10.274, 8.045, 18.296], [6.754, 5.519, 17.784], [1.355, 5.667, 20.047], [1.315, 9.653, 23.593], [7.684, 5.096, 15.887], [8.316, 0.528, 22.121], [3.181, 0.202, 17.731], [6.703, 6.623, 14.938], [6.576, 9.384, 19.483], [3.066, 3.107, 23.23], [1.896, 10.497, 14.846], [5.107, 1.983, 16.188], [3.065, 5.603, 17.774], [2.592, 8.294, 17.832], [4.045, 7.309, 13.183], [2.408, 6.5, 14.281], [5.759, 4.285, 15.119], [4.884, 5.265, 19.962], [2.898, 9.441, 16.296], [0.466, 8.981, 13.83], [2.747, 2.543, 14.893], [10.231, 10.148, 12.314], [10.1, 5.303, 18.08], [5.328, 5.889, 14.074], [3.672, 3.933, 16.098], [7.767, 3.086, 16.711], [8.255, 3.809, 14.311], [9.694, 3.159, 13.397], [8.933, 2.02, 12.269], [4.889, 7.129, 17.414], [1.127, 6.601, 17.187], [4.036, 6.131, 15.366]]}, "notes_on_the_results": {"known_limit": "Where our DFT code holds a lanthanide's 4f shell in the core, it uses pslibrary's PAW files with an added f projector. That projector was set by agreement with VASP, so a repeat in VASP isn't wholly independent. "}, "run_times": ["melt and quench of 2 cells with the learned potential PET-MAD, 64 runs (166 atoms): 2,446 to 5,198 s each on 4 vCPUs (AMD EPYC, Intel Xeon).", "r²SCAN relaxation in our DFT code, 127 runs (166 atoms): 114 to 1,018 s each on 16 vCPUs (AMD EPYC, Intel Xeon).", "HSE06 single point in our DFT code, 4 runs (166 atoms): 541 to 1,932 s each on 16 vCPUs (AMD EPYC, Intel Xeon)."]}